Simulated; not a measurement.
{"formula": "Mg5Ag4Al", "space_group": "P4/mmm", "property": "orbital make-up of the electronic states", "method": {"name": "r²SCAN, with Löwdin's projections of the states", "program": "our DFT code", "known_error": "In our tests on 61 crystals, our DFT code and VASP agreed within 0.05 eV on a centre and 1 point on a share nine times in ten, but another choice of orbitals often changes a share by 10 to 60% of itself, and typically moves a centre by 0.1 eV, or by 0.3 for an early metal's d and 0.7 for a metal's p."}, "notes": ["Our DFT code projects the states on free atoms' orbitals, made orthogonal by Löwdin's method, and our own script averages over energy, so counts and shares are approximate.", "A shell's centre is the mean energy of the middle 80% of its filled states, over all its element's atoms, and its marks are the means around their 10% and 90% points. Its count includes its share of the bonds, so a formally empty shell has one too.", "Energies are from the Fermi level, and states are counted down to −12 eV, or −17 for Al 3p. A shell may have gaps between its marks, so its centre is a mean and needn't be a level. Weight in a distant band can pull a mark far out, and the centre too.", "Densities of states are of both spins, and are converged to about 5%, except beside narrow peaks and in dips. Those at the Fermi level are averaged over about 0.1 eV, so beside a steep edge they take in its tail."], "caution": "Some of these results are doubtful; see the notes after them.", "structure": {"cell": {"a": 3.319, "c": 16.545}, "sites": [["Mg", "1a", 0, 0, 0], ["Mg", "2g", 0, 0, 0.1978], ["Mg", "2g", 0, 0, 0.3939], ["Ag", "2h", 0.5, 0.5, 0.0991], ["Ag", "2h", 0.5, 0.5, 0.298], ["Al", "1d", 0.5, 0.5, 0.5]], "relaxed_in": "r²SCAN", "starting_structure": "a calculated one from the Alexandria database"}, "values": {"filled_shells": {"Ag 4d": {"electrons_per_atom": 9.9, "centre_eV": -5.43, "lower_mark_eV": -6.1, "upper_mark_eV": -4.7}, "Al 3p": {"electrons_per_atom": 3.1, "centre_eV": -3.04, "lower_mark_eV": -6.5, "upper_mark_eV": -0.7}}, "states_at_the_fermi_level_per_eV_per_atom": 0.32, "mean_states_per_eV_per_atom_in_ranges_from_the_fermi_level": {"−1.5 to 0 eV": 0.3, "−0.3 to 0 eV": 0.28, "0 to 0.3 eV": 0.29, "0 to 1.5 eV": 0.28}, "shares_at_the_fermi_level_percent": {"Al 3p": 16, "Ag 4d": 4, "the rest": 80}, "states_at_the_fermi_level_per_eV_per_atom_of_its_element": {"Ag 4d": 0.029, "Al 3p": 0.51}}, "ground_state": {"method": "r²SCAN", "program": "our DFT code", "energy_above_hull_meV_per_atom": 33, "magnetic_order": "none"}, "notes_on_the_results": {"notes": ["Within 1.5 eV of the Fermi level the density of states, per eV and atom and averaged over about 0.1 eV, is highest (0.32) at the upper end of that range. Within 1.5 eV of the Fermi level it is lowest (0.24) at +0.40 eV.", "The rest of the states lies in shells that aren't named, such as most elements' outer s, or in no orbital, as between the atoms. At the Fermi level it is so large that the named shells are a poor description. Most metals' empty p shells aren't projected on, so their neighbours' counts and shares take in part of that weight."]}, "run_times": {"this_property": ["Our DFT code, r²SCAN single point with density of states (10 atoms, 363 k-points, 1,600-point k-mesh for the density of states): 14 s on 16 vCPUs (AMD EPYC)."]}}